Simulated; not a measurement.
{"formula": "LiLaZr2N4", "space_group": "Cmcm", "property": "refractive index and optical absorption", "method": {"name": "r²SCAN by independent particles, moved to HSE06's gap, without excitons, local fields, phonons or spin–orbit coupling", "program": "dft", "known_error": "In our tests on 54 crystals with direct gaps over 1.2 eV, it missed the refractive index measured below the gap by 3% on average, while Abbe numbers were about a quarter too high, and absorption near the edge was often only half the measured."}, "notes": ["r²SCAN misplaces the f levels of La, so the transitions from or to them are unreliable.", "Coordinates of k are in the reciprocal axes of the conventional cell."], "caution": "The crystal's structure or ground state is in some doubt; see the notes after the results.", "values": {"refractive_index_at_long_wavelengths": 2.93, "electronic_permittivity": 8.58, "refractive_index_at_589_nm": 3.32, "refractive_index_at_589_nm_by_polarisation": {"along a": 3.72, "along b": 3.18, "along c": 3.02}, "birefringence_at_long_wavelengths": 0.22, "birefringence_at_589_nm": 0.708, "abbe_number": null, "onset_of_direct_absorption_at_1_per_μm_eV": 1.58, "onset_above_band_gap_eV": 0.69, "onset_of_direct_absorption_at_10_per_μm_eV": 2.22, "direct_absorption_at_589_nm_per_μm": 8.3, "efficiency_of_an_ideal_solar_cell_0.5_μm_thick_by_direct_absorption_percent": 14.7}, "structure": {"cell": {"a": 3.321, "b": 10.902, "c": 11.127}, "sites": [["Li", "4c", 0, 0.1626, 0.25], ["La", "4c", 0, 0.8968, 0.25], ["Zr", "8f", 0, 0.3652, 0.5569], ["N", "4a", 0, 0, 0], ["N", "4c", 0, 0.5645, 0.25], ["N", "8f", 0, 0.2611, 0.1086]], "relaxed_in": "r²SCAN", "starting_structure": "a calculated one from the Alexandria database"}, "ground_state": {"method": "r²SCAN", "program": "dft", "energy_above_hull_meV_per_atom": 0, "magnetic_order": "none"}, "notes_on_the_results": {"notes": ["Every transition is moved up by 0.52 eV, which makes the least direct gap 1.18 eV, as in HSE06. The band gap in HSE06 is 0.89 eV, and without phonons nothing is absorbed between the two.", "The transition across r²SCAN's least direct gap, at a point near k = (0, 0.89, 0), is forbidden or nearly so: its Kane energy 2|p|²/m is under 0.01 eV. The first transition at that point whose mean Kane energy is 1 eV or more lies 0.77 eV higher.", "Direct absorption that is under 1 per μm, but can still matter in a thick piece, begins at the least direct gap of 1.18 eV.", "Some polarisation reaches 1 per μm at 1.57 eV, and at 1.69 eV all of them do, a spread of 0.12 eV. By axis, it is first reached at 1.69 eV along a, 1.57 eV along b and 1.57 eV along c.", "Up to 8 eV, the mean ε₂, smoothed by 0.1 eV, has a peak of 10 at 4.5 eV.", "Light of 589 nm lies above the direct gap, so the index there is the real part of a complex one, which we haven't tested and which can change fast with the wavelength. The mean index doesn't rise from 656 nm to 486, where it is 3.27 and 3.15, so it has no Abbe number.", "Sunlight (AM1.5G) offers 52.1 mA/cm² above the band gap of 0.89 eV, of which a film 500 nm thick on a mirror, with no reflection at its front, absorbs 27.2 by direct transitions. With only the radiative loss of a perfect absorber with that gap, a film's efficiency would be 14.7%.", "The onsets share the error of HSE06's gap. In our tests on 27 semiconductors to which it gave under 1 eV, HSE06 missed the measured gap by 0.2 eV on average.", "The remaining notes are on the crystal's structure and ground state.", "In r²SCAN, a gap as narrow as this crystal's is often half the real one, or less."]}, "run_times": {"this_property": ["HSE06 single point with band energies (16 atoms, 96 k-points, bands at 1 k-point): 40 s on 16 vCPUs (Intel Xeon).", "r²SCAN single point with independent-particle optics (16 atoms, 192 k-points, 148 bands, k·p interpolation between the k-points): 1.8 min on 4 vCPUs (Intel Xeon).", "r²SCAN single point with independent-particle optics (16 atoms, 192 k-points, 1 k-point for the optics, 65 empty bands): 84 s on 4 vCPUs (Intel Xeon).", "Together these used 23 vCPU-minutes."]}}